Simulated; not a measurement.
{"formula": "ScRu4Sn6", "space_group": "I-42m", "property": "Mössbauer parameters", "of": {"nucleus": "119Sn"}, "method": {"name": "r²SCAN", "program": "dft", "known_error": "In our tests its isomer shifts missed 27 measured ones by 0.12 mm/s on average, and its splittings were typically a quarter off, and too large for tin(II)."}, "notes": ["The parameters are for atoms at rest. Velocities are for the γ ray of 23.87 keV. The splitting has the sign of eQVzz, for the excited level's tabulated quadrupole moment Q of −132 mb (Stone, IAEA, INDC(NDS)-0833, 2021). A site's number counts its element's sites in the structure's order.", "The isomer shift is against CaSnO₃ or SnO₂, from the density at the nucleus by a straight line that is fitted to the measured shifts of 27 sites. How well it ranks similar crystals hasn't been tested.", "Spin–orbit coupling is left out, which can move the gradients at and beside Sn. In our tests it moved some heavy elements' by next to nothing, and Bi's in Bi₂Se₃ by over half.", "Where the asymmetry is near 1, the signs and Vzz's axis say little."], "values": {"sites": {"Sn1": {"isomer_shift_mm_per_s": 1.81, "quadrupole_splitting_mm_per_s": 2.3, "Vzz_1e21_V_per_m2": 24.1, "asymmetry": 0.99}, "Sn2": {"isomer_shift_mm_per_s": 1.91, "quadrupole_splitting_mm_per_s": 2.27, "Vzz_1e21_V_per_m2": -27.3, "asymmetry": 0.07, "Vzz_axis": "towards a neighbouring Ru"}}, "mean_isomer_shift_mm_per_s": 1.88}, "structure": {"cell": {"a": 6.817, "c": 9.796}, "sites": [["Sc", "2a", 0, 0, 0], ["Ru", "8i", 0.1775, 0.1775, 0.4248], ["Sn", "4c", 0, 0.5, 0], ["Sn", "8i", 0.1695, 0.1695, 0.7098]], "relaxed_in": "r²SCAN", "starting_structure": "a calculated one from the Alexandria database"}, "ground_state": {"method": "r²SCAN", "program": "dft", "energy_above_hull_meV_per_atom": 58, "magnetic_order": "none"}, "notes_on_the_results": {"notes": ["At Sn1 the asymmetry is so near 1 that the quadrupole splitting and Vzz have no sign.", "By Löwdin's projections, Sn1's valence shell holds 1.36 s and 2.60 p electrons, of which the p orbital along the axis of Vzz holds 0.71 electrons, and the two across it 0.95 each on average; Sn2's valence shell holds 1.41 s and 2.58 p electrons, of which the p orbital along the axis of Vzz holds 1.01 electrons, and the two across it 0.78 each on average. These counts move charge from anions to cations, so they compare only between sites with like neighbours, and to about 0.03 electron. In our tests such counts followed large changes of a gradient, but not always those of about 10%. In a few test crystals an s electron was worth about +3.6 mm/s of shift, and a p electron −0.4."]}, "run_times": {"this_property": ["r²SCAN single point with electric field gradients (11 atoms, 800 k-points): 12 s on 16 vCPUs (Intel Xeon).", "r²SCAN single point with electric field gradients (11 atoms, 400 k-points): 27 s on 4 vCPUs (AMD EPYC).", "r²SCAN single point (11 atoms, 400 k-points): 75 s on 4 vCPUs (Intel Xeon).", "Together these used 10 vCPU-minutes."]}}